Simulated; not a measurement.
{"formula": "ZnV2O6", "space_group": "C2/m", "property": "Seebeck coefficient against doping and temperature", "of": {"carriers": "electrons"}, "method": {"name": "Boltzmann equation at a constant relaxation time, on HSE06's bands with spin–orbit coupling, as our own script fitted them to its levels and r²SCAN's", "program": "The DFT code and BoltzTraP2 26.3.1"}, "notes": ["BoltzTraP2 interpolated the bands from 393 k-points that symmetry leaves distinct, and misses further points near the edges by about 1 meV.", "Each mass is that of one parabolic band with as many electrons and the same conductivity or Seebeck coefficient.", "The values without an axis are for grains of all orientations side by side. In so low a symmetry the axes are the conductivity's principal ones, which are found anew at each doping and temperature.", "While one sign of carrier conducts, the coefficient depends on how the relaxation time changes with energy, and not on its length. The second set of values has scattering in proportion to the density of states, which in doped crystals missed measurements by more, nearly always falling short, and sometimes had the wrong sign.", "Doping only moves the Fermi level in the static crystal's bands, which is crude at 10²¹ per cm³. Phonon drag and polarons are left out, and whether the crystal can be so doped or so heated isn't calculated.", "The remaining notes are on the crystal's structure and ground state.", "A measured crystal that otherwise matches it is reported with a distortion to a lower symmetry, which the calculated one lacks.", "In our tests on thirteen oxides of pentavalent V, the gap in r²SCAN was from 13% narrower than the measured one to 30% wider, and more often wider."], "caution": "Some of these results are doubtful; see the notes after them.", "values": {"net_doping_per_cm3": [1e+18, 1e+19, 1e+20, 1e+21], "seebeck_coefficient_microvolt_per_K": {"300 K": [-763, -565, -368, -180], "600 K": [-845, -647, -449, -254], "900 K": [-882, -684, -486, -288]}, "seebeck_coefficient_with_scattering_by_density_of_states_microvolt_per_K": {"300 K": [-700, -502, -308, -140], "600 K": [-817, -619, -422, -233], "900 K": [-870, -672, -474, -279]}, "seebeck_coefficient_by_axis_microvolt_per_K": {"best conducting": {"300 K": [-772, -574, -377, -190], "600 K": [-856, -658, -460, -264], "900 K": [-891, -692, -494, -296]}, "second": {"300 K": [-742, -544, -346, -153], "600 K": [-809, -611, -413, -216], "900 K": [-850, -652, -453, -256]}, "third": {"300 K": [-758, -560, -362, -174], "600 K": [-840, -642, -444, -248], "900 K": [-875, -677, -479, -281]}}, "conductivity_over_relaxation_time_1e18_per_ohm_m_s": {"300 K": [0.0087, 0.087, 0.86, 7.7], "600 K": [0.0067, 0.067, 0.67, 6.4], "900 K": [0.006, 0.06, 0.6, 5.9]}, "conductivity_over_relaxation_time_by_axis_1e18_per_ohm_m_s": {"best conducting": {"300 K": [0.017, 0.17, 1.7, 15], "600 K": [0.014, 0.14, 1.4, 14], "900 K": [0.013, 0.13, 1.3, 13]}, "second": {"300 K": [0.0066, 0.066, 0.64, 5.5], "600 K": [0.004, 0.04, 0.4, 3.6], "900 K": [0.003, 0.03, 0.3, 2.8]}, "third": {"300 K": [0.0025, 0.025, 0.25, 2.2], "600 K": [0.0019, 0.019, 0.19, 1.8], "900 K": [0.0016, 0.016, 0.16, 1.6]}}, "fermi_level_above_the_conduction_band_bottom_eV": {"300 K": [-0.17, -0.11, -0.05, 0.02], "600 K": [-0.4, -0.28, -0.16, -0.03], "900 K": [-0.64, -0.46, -0.28, -0.09]}, "conductivity_mass_in_electron_masses": {"300 K": [3.2, 3.2, 3.3, 3.7], "600 K": [4.2, 4.2, 4.2, 4.4], "900 K": [4.7, 4.7, 4.7, 4.8]}, "seebeck_mass_in_electron_masses": {"300 K": [8.1, 8.1, 8.1, 8.0], "600 K": [7.6, 7.6, 7.6, 7.6], "900 K": [6.8, 6.8, 6.8, 6.7]}, "highest_power_factor_over_relaxation_time_1e10_W_per_m_K2_s": {"300 K": 25, "600 K": 42, "900 K": 49}, "doping_at_that_power_factor_per_cm3": {"300 K": 1e+21, "600 K": 1e+21, "900 K": 1e+21}, "seebeck_coefficient_at_that_power_factor_microvolt_per_K": {"300 K": -180, "600 K": -254, "900 K": -288}, "gap_of_these_bands_eV": 3.81}, "structure": {"cell": {"a": 9.265, "b": 3.477, "c": 6.633, "beta": 110.34}, "sites": [["Zn", "2a", 0, 0, 0], ["V", "4i", 0.1958, 0, 0.6607], ["O", "4i", 0.0379, 0, 0.7276], ["O", "4i", 0.3059, 0, 0.4325], ["O", "4i", 0.3458, 0, 0.8888]], "relaxed_in": "r²SCAN", "starting_structure": "a measured one from the Crystallography Open Database"}, "ground_state": {"method": "r²SCAN", "program": "dft", "energy_above_hull_meV_per_atom": 4, "magnetic_order": "none"}, "notes_on_the_results": {"notes": ["The bands are r²SCAN's, corrected by a fit to HSE06's own levels at 64 k-points. Near the edges the fit misses a point that is left out of it by about 3 meV, on average.", "The bands have a gap of 3.81 eV, against a gap of 2.62 eV in r²SCAN with spin–orbit coupling.", "Within 0.3 eV of their bottom, the conduction bands have minima at a point near k = (0.53, 0.38, −0.57) (4 valleys), at a point near k = (0.65, 0.45, 0.08) (4 valleys, 0.10 eV higher) and at the zone-boundary point k = (0, 0, 0.5) (one valley, 0.11 eV higher). Here k is in the reciprocal axes of the conventional cell. Valleys with a barrier of under 15 meV between them count as one.", "The highest power factor is sought among the dopings of 10¹⁷ to 10²¹ per cm³ that give the coefficient the carriers' own sign, and leave the Fermi level within 0.5 eV of the gap. At 300, 600 and 900 K it is still rising at one of those limits.", "The remaining notes are on the crystal's structure and ground state.", "The crystal's relaxation began in space group C2 with 9 atoms in the primitive cell, and ended within 0.03 Å of the higher symmetry of space group C2/m."], "on_the_method": {"known_error": "In our only tests with gaps over 1 eV in r²SCAN, on three oxides and TiCoSb, whose gaps reach 2.2 eV, it fell short of all 14 measured coefficients, typically by a third."}}, "run_times": {"this_property": ["r²SCAN+SOC single point with band energies, 5 runs (9 atoms, 108 k-points): from 8 s (bands at 18 k-points) to 26 s (bands at 134 k-points) on 16 vCPUs (AMD EPYC), summing to 81 s.", "Gaussian-process model of a hybrid's correction to the bands, 3 runs: 2 s each on 4 vCPUs (AMD EPYC), summing to 6 s.", "HSE06+SOC single point with band energies, 2 runs (9 atoms, 50 k-points, light settings): 64 s (bands at 20 k-points) and 89 s (bands at 26 k-points) on 16 vCPUs (AMD EPYC).", "BoltzTraP2, band interpolation and Boltzmann transport (9 atoms, 10 bands, 393 irreducible k-points): 7 s on 4 vCPUs (AMD EPYC).", "BoltzTraP2, band interpolation and search for valleys (9 atoms, 10 bands, 393 irreducible k-points): 3 s on 4 vCPUs (AMD EPYC).", "Together these used 63 vCPU-minutes."]}}